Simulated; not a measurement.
{"formula": "HgSn2Bi2", "space_group": "P4/mbm", "property": "optical response and colour of a metal", "method": {"name": "r²SCAN+rVV10", "program": "dft", "known_error": "In our tests on 21 metals, its reflectance near 633 nm missed the measured one by 4 percentage points in the median, but by 19 to 28 in copper, TiN and AuAl₂, and in an earlier test by 38 in VN."}, "notes": ["The spectrum is that of independent particles, without local fields or spin–orbit coupling. The free electrons' damping isn't calculated, but taken as 0.1 eV. The transitions between bands are smeared by 0.1 eV, and their lifetimes, which would smooth peaks and dips, are left out.", "A reflectance is a flat surface's at normal incidence, and the colour is that of its mirror reflection in daylight. They and ε are means over polarisations. The film is free-standing and has that mean ε, and the sunlight is AM1.5G. The sphere is far smaller than the wavelength, and a value for a range is a mean over photon energy.", "The lowest plasmon is taken as the first energy at which ε₁ rises through zero with an ε₂ under 2, or under 5 if that zero is sharp. The strongest peak of energy loss can lie far higher. Over 8 eV ε₁ often grazes zero, so the plasmon can be many eV wide, and another zero could have counted. Its energy hasn't been tested against measurement."], "values": {"unscreened_plasma_energy_of_free_electrons_eV": 5.75, "least_unscreened_plasma_energy_over_polarisations_eV": 4.85, "polarisation_of_plasmon_and_onset": "along c", "lowest_plasmon_eV": 12.3, "interband_onset_eV": null, "reflectance_percent": {"450 nm": 76, "550 nm": 76, "633 nm": 76, "650 nm": 75}, "permittivity_at_633_nm": {"ε1": -21, "ε2": 41}, "interband_ε2": {"0.5 eV": 95, "0.75 eV": 56, "1 eV": 47, "1.25 eV": 43, "1.5 eV": 39, "2 eV": 38, "3 eV": 12, "5 eV": 3.1}, "plasmonic_quality_−ε1/ε2_at_633_nm": 0.5, "colour_CIELAB": {"L*": 90, "a*": 1, "b*": 0, "C*": 1}, "sunlight_absorbed_by_an_opaque_piece_percent": 26, "daylight_through_a_10_nm_film_percent": 12, "width_of_hyperbolic_range_eV": 0.0, "absorption_of_a_small_sphere_in_water_um2_per_um3": {"400 to 700 nm": 7.8, "700 to 1350 nm": 2.8}, "mean_interband_ε2_from_800_to_2500_nm": 52}, "structure": {"cell": {"a": 8.715, "c": 3.931}, "sites": [["Hg", "2a", 0, 0, 0], ["Sn", "4g", 0.1436, 0.6436, 0], ["Bi", "4h", 0.3533, 0.8533, 0.5]], "relaxed_in": "r²SCAN+rVV10", "starting_structure": "a calculated one from the Alexandria database"}, "ground_state": {"method": "r²SCAN+rVV10", "program": "dft", "energy_above_hull_meV_per_atom": 153, "magnetic_order": "none"}, "notes_on_the_results": {"notes": ["The free electrons' plasma energy is 5.75 eV (4.8 across c and 7.2 along c). The plasmon is given for light polarised along c, where the crystal conducts best. With the transitions between bands, the lowest plasmon lies at 12.30 eV, where that polarisation's ε₁ rises through zero and ε₂, with the free electrons' part, is 0.69.", "For light polarised along c, the ε₂ of the transitions between bands is already over 1 at 0.3 eV, the lowest energy that is looked at, so no onset is given. A clear window, in which it stays under 1 just above the plasmon, is looked for only where the plasmon lies under 5 eV.", "At 633 nm, depending on the polarisation, it reflects 72% across c and 82% along c, a contrast of 10 points.", "The absorption of a small sphere of it in water has no strong, clear peak between 0.5 and 5 eV, but rises to 107 μm² per μm³ by 5 eV. The sphere's plasmon needs ε₁ near −3.5 and a small ε₂.", "From 1.34 eV to 1.80 eV, ε₁ is negative for one polarisation and positive for another. But to count as hyperbolic it has to be larger in size than ε₂ in both, and no such range is 0.05 eV wide. Within that stretch it comes nearest at 1.60 eV, where ε is 7.9 + 42i across c and −36 + 36i along c."]}, "run_times": {"this_property": ["r²SCAN+rVV10 single point with independent-particle optics (10 atoms, 192 k-points, 96-point k-mesh for the optics, 163 bands, k·p interpolation between the k-points): 2.1 min on 4 vCPUs (Intel Xeon)."]}}